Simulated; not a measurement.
{"film": "amorphous In–Ga oxide (In:Ga = 1:1)", "defect": "an oxygen vacancy", "method": "Plane-wave PAW DFT in VASP 6.6.1, with the potentials In_d, Ga_d_GW, Zn, O and H, at 450 eV, in a periodic amorphous cell of about 72 metal atoms, made self-consistent at the one k-point (¼, ¼, ¼). Each run begins with a rough one in PBEsol, which in a charged cell gives a BRMIX warning, as it starts from neutral atoms. Every run is a single point at a structure that r²SCAN relaxed in our DFT code, in a cell that a learned potential had quenched. A defect's structure is a minimum from a search about one site. It needn't be the lowest there, nor its charge the stable one. The cell has one defect for about 100 O, and a uniform background cancels any charge. Its O are matched to the perfect film's by the least movement, which also names any vacant site, and a distance from the defect is from the nearest of that site and its H. r²SCAN and LAK are meta-GGAs, and HSE06 is a screened hybrid. A quadrupole coupling, as NMR sees it, is C_Q = eQV_zz/h, where V_zz is the largest principal value in size of the electric field gradient at the nucleus, with the atoms at rest and no spin. η is that tensor's asymmetry, from 0 to 1, and near 1 the sign of C_Q means little. Q is 2.85783 for ²H, −25.58 for ¹⁷O, 772 for ¹¹⁵In, 107 for ⁷¹Ga and 122 for ⁶⁷Zn, in mb (Pyykkö, Mol. Phys. 116, 1328, 2018), the last good to 8%. The cores are frozen, so their polarisation is left out. The atoms described are any H, any hydroxyl's O, the nearest metal to any H on metal and, where electrons are trapped, the nearby metal or pair of metals whose spheres gain most s electrons in r²SCAN. Beside an H, those must also match the metals that hold the electrons in our DFT code. If that leaves no O or no metal, the most changed one is added, which is that within 4 Å whose 1s level the defect moves most, up or down. In, Ga and Zn count as bonded to O within 2.65, 2.35 and 2.5 Å, and to H within 2.45, 2.2 and 2.25, and H to O within 1.3.", "film's_making": "The film is modelled by 8 cubic, periodic and stoichiometric cells of 180 atoms, with no surface and no hydrogen of their own. A learned potential cooled each from a melt, at 10 K/ps from 1,900 to 700 K, at no pressure. r²SCAN relaxed the cells to zero pressure, though a cube keeps a shear stress of about 1 GPa, and aged them: it put a vacancy (neutral, and +2) or a proton at each O, or a hydride beside each metal atom, relaxed, undid that and relaxed again, and kept any form that was over 0.04 eV lower with no O–O or metal–metal bond. A wider search can still find lower ones. A sputtered or ALD film isn't made so, and its structure may differ.", "known_errors": "Against PySCF's r²SCAN with all electrons in 11 small molecules, the gradients at In, Ga and Zn were on average 10 to 12% too small with the usual potentials, and 2 to 4% with semicore ones, which free the next s and p shells. With either they were about 4% too small at O, and 3% too large at H. In four cells of amorphous InGaZnO₄, semicore potentials raised In's by 10%, Ga's by 9% and Zn's by 4%. No value here is corrected for that. In five defects' cells with the usual potentials, a cutoff of 600 eV or four k-points moved an element's in r²SCAN by under 1% on average. No larger cell was tried, and no second code has repeated a film.", "lab_check": "Against seven measured couplings of Zn, Ga and O in crystalline oxides and hydroxides, r²SCAN's median miss was 20%, which misses our bar of 15%, LAK's 20% and HSE06's 18%. r²SCAN's were 20 to 26% too small at three Ga, 43% at the one Zn, and up to 17% too large at three O. With semicore potentials, which we tried afterwards, its median miss was 18%. We found none at In or H, or in a film.", "series": "Quadrupole couplings: oxygen vacancies in amorphous In–Ga oxide (In:Ga = 1:1)", "cell": {"name": "cell 6, site 122", "atoms_with_no_defect": "In36 Ga36 O108", "side_Å": 13.23, "film's_density_g/cm³": 6.02}, "charge": "+2", "metals_about_the_vacant_site_in_the_perfect_film": "In3Ga", "atoms_within_4_Å_of_the_defect_or_described_below,_by_their_numbers_in_this_cell,_xyz_in_Å": "the vacant site: 0.00 0.00 0.00; O 138: 1.25 -1.43 0.31; O 106: 0.94 1.95 -0.26; In 10: 2.20 0.05 -0.84; In 16: -0.93 2.12 0.57; O 157: -2.25 0.91 -0.32; Ga 60: 0.63 -1.31 2.05; In 11: -2.14 -1.04 -1.07; O 123: 1.21 -1.15 -2.31; O 86: 1.36 0.30 2.50; O 125: -1.21 1.28 2.42; O 115: -1.01 -2.75 -0.94; Ga 42: 0.88 -2.87 -0.91; O 87: -1.11 -1.69 2.58; O 167: -1.71 -0.06 -2.96; In 26: -2.67 -0.11 2.28; In 32: 0.37 0.31 -3.58; O 104: 2.10 1.33 -2.66; O 155: -3.27 -1.56 0.78; O 91: 3.50 1.51 -0.22; In 13: 2.56 2.73 1.19", "about_this_form": ["The film doesn't go back once this defect is undone, so its changes include a lasting rearrangement."], "nuclei": [{"nucleus": "¹⁷O of atom 106", "is": "the most changed O within 4 Å", "neighbours_(and_how_many_O_each_metal_has)": "In at 2.05 Å (4 O), In at 2.16 Å (5 O), In at 2.31 Å (6 O), In at 2.35 Å (6 O)", "from_the_defect_Å": 2.18, "in_the_perfect_film": "In at 2.04 Å (5 O), In at 2.05 Å (6 O), In at 2.16 Å (5 O)", "moved_from_there_Å": 0.81, "in_the_perfect_film_in_r²SCAN": {"C_Q_MHz": 5.19, "η": 0.69}, "C_Q_MHz": {"r²SCAN": 1.66, "LAK": 1.49, "HSE06": 1.79}, "η": {"r²SCAN": 0.62, "LAK": 0.63, "HSE06": 0.64}}, {"nucleus": "¹¹⁵In of atom 11", "is": "the most changed metal within 4 Å", "neighbours": "O at 2.06, 2.09, 2.17, 2.17 and 2.23 Å; nearest metal In at 3.09 Å", "from_the_defect_Å": 2.61, "in_the_perfect_film": "O at 2.12, 2.15, 2.15, 2.23, 2.24 and 2.28 Å; nearest metal In at 3.14 Å", "moved_from_there_Å": 0.43, "in_the_perfect_film_in_r²SCAN": {"C_Q_MHz": -154, "η": 0.88}, "C_Q_MHz": {"r²SCAN": 281, "LAK": 277, "HSE06": 296}, "η": {"r²SCAN": 0.79, "LAK": 0.8, "HSE06": 0.81}}], "other_atoms_within_4_Å": {"columns": "the atom (and its neighbours), its distance from the defect in Å, C_Q in MHz in the perfect film in r²SCAN, the same here in r²SCAN, LAK and HSE06, and η here in r²SCAN", "rows": ["O 138 (InGa2, was In2Ga2) 1.93 1.86 4.53 4.12 4.82 0.51", "In 10 (6 O) 2.36 283 329 326 -346 0.99", "In 16 (4 O, was 5 O) 2.38 218 267 262 277 0.64", "O 157 (In3) 2.45 3.19 4.07 3.75 4.30 0.43", "Ga 60 (4 O) 2.51 19.0 -13.4 -13.4 -14.0 0.65", "O 123 (In2Ga2) 2.85 -1.88 1.89 1.78 1.98 0.14", "O 86 (InGa2) 2.86 -3.96 3.11 2.87 3.29 0.87", "O 125 (In3) 3.00 5.44 5.54 5.04 5.83 0.28", "O 115 (In2Ga) 3.08 4.82 5.10 4.67 5.38 0.57", "Ga 42 (5 O) 3.14 24.5 -14.4 -14.5 -15.0 0.87", "O 87 (In3Ga) 3.28 -3.84 -3.27 -3.11 -3.39 0.63", "O 167 (In4, was In3) 3.42 2.64 1.62 1.48 1.76 0.34", "In 26 (5 O) 3.52 -251 -199 -197 -208 0.62", "In 32 (6 O, was 5 O) 3.62 352 284 281 296 0.50", "O 104 (In3Ga, was In2Ga) 3.65 5.18 -2.23 -2.19 -2.25 0.74", "O 155 (In4) 3.70 0.61 -0.93 -0.79 -1.04 0.85", "O 91 (In3) 3.82 5.97 3.22 2.88 3.45 0.61", "In 13 (6 O, was 5 O) 3.93 -187 -281 -279 -294 0.53"]}, "run_times": ["r²SCAN ground state, with core levels and field gradients, in VASP, 2 runs (179 to 180 atoms): 664 to 696 s each on 16 vCPUs (AMD EPYC).", "LAK ground state, with core levels and field gradients, in VASP (179 atoms): 982 s on 16 vCPUs (AMD EPYC).", "HSE06 ground state, with core levels and field gradients, in VASP (179 atoms): 2,210 s on 16 vCPUs (AMD EPYC)."]}